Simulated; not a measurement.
{"formula": "LaAgAu2Al2", "space_group": "P-3m1", "property": "plasma frequency and Fermi velocity", "method": {"name": "r²SCAN", "program": "The DFT code and BoltzTraP2 26.3.1", "known_error": "In our tests on 28 metals, its plasma frequencies missed the measured ones by 13% in the median and were mostly too high, most of all in the magnets Fe and FeSn, at 1.7 and 2.6 times the measured."}, "notes": ["BoltzTraP2 interpolated the bands from 523 irreducible k-points. The sums over the Fermi surface are at 300 K, without spin–orbit coupling. The plasma frequency is Drude's, unscreened. All electrons are taken to have one mean free path λ, which isn't calculated. Correlations that make electrons heavier are left out."], "structure": {"cell": {"a": 4.428, "c": 7.26}, "sites": [["La", "1a", 0, 0, 0], ["Ag", "1b", 0, 0, 0.5], ["Au", "2d", "1/3", "2/3", 0.2811], ["Al", "2d", "1/3", "2/3", 0.6626]], "relaxed_in": "r²SCAN", "starting_structure": "a calculated one from the Alexandria database"}, "values": {"plasma_frequency_eV": 5.09, "rms_fermi_velocity_1e5_m_per_s": 6.65, "resistivity_times_mean_free_path_1e-16_ohm_m2": 13.7, "lowest_plasma_frequency_eV": 3.03, "highest_plasma_frequency_eV": 5.85, "resistivity_times_mean_free_path_along_best_axis_1e-16_ohm_m2": 10.7, "resistivity_times_mean_free_path_along_worst_axis_1e-16_ohm_m2": 31.9}, "ground_state": {"method": "r²SCAN", "program": "dft", "energy_above_hull_meV_per_atom": 68, "magnetic_order": "none"}, "notes_on_the_results": {"notes": ["The plasma frequency is 5.85 eV in the ab plane and 3.03 along c, with a root mean square of 5.09. On their own k-mesh, these sums have 0.46 states per eV and atom at the Fermi level.", "The resistivity times λ is 10.7 × 10⁻¹⁶ Ω m² in the ab plane and 31.9 along c, with a harmonic mean of 13.7."]}, "run_times": {"this_property": ["r²SCAN single point with band energies, 2 runs (6 atoms, 450 k-points): 15 s (bands at 82 k-points) and 20 s (bands at 211 k-points) on 4 vCPUs (AMD EPYC).", "r²SCAN single point with band energies, 3 runs (6 atoms, 450 k-points): from 9 s (bands at 523 k-points) to 11 s (bands at 320 k-points) on 16 vCPUs (AMD EPYC), summing to 29 s.", "BoltzTraP2, band interpolation and Boltzmann transport, 3 runs (6 atoms, 5 bands): from 14 s (211 irreducible k-points) to 17 s (523 irreducible k-points) on 4 vCPUs (Intel Xeon), summing to 46 s.", "Together these used 13 vCPU-minutes."]}}